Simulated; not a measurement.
{"property": "binding of a point defect to a dislocation", "host": "GaP", "host_structure": "zinc-blende", "dislocation": "Lomer edge dislocation", "burgers_vector": "1/2⟨110⟩, 3.86 Å long", "line": "⟨110⟩", "glide_plane": "{001}", "core": "Ga core", "form": "5/7 ring (rings as seen along the line)", "defect": "interstitial Ni", "series": ["Interstitials at the Lomer edge dislocation (Ga core) in GaP, by defect", "Interstitial Ni at the dislocations of GaP, by dislocation"], "definition": "The defect's energy in the perfect crystal less that at its best place found at the core, each over the same cell without it, so that a positive value means attraction. The defect is defined by the atoms added and removed, and may take any shape. The main value has the Fermi level at the middle of each method's own gap, and on each side the charge that HSE06 makes stable there, among those found. The cores' own bands keep their filling.", "cell": "A periodic cell of 560 atoms, 15.4 Å long along the line, has two straight dislocations of opposite sign. Each lies 19 Å from the nearest other, and the cell was strained to cancel its mean stress, except along the line. The two cores are chemically unlike, and can carry opposite charges, which shifts each one's electrostatic potential. One dislocation takes the defect.", "method": "Plane-wave PAW DFT in our DFT code, at 0 K, with no vibrations or spin–orbit coupling. Every run has a cutoff of 330 eV (the middle of its fade, and below the program's default for many elements) and Gaussian smearing of 0.01 eV. r²SCAN relaxed the structures, at its own lattice. The values in HSE06 and a dielectric-dependent r²SCAN hybrid (10.7% exact exchange, which is 1/ε∞ in r²SCAN) are single points on those. Each supercell's energy follows our DFT code's search for lower electronic states, magnetic ones included. The reference is a perfect supercell of 576 atoms with the same length along the line. Forces are under 0.02 eV/Å, at the k-point (¼, ¼, ¼). Charged cells have Kumagai and Oba's correction, with r²SCAN's static permittivity (a mean of 11.4), and the two cells are aligned by the potential at the atoms farthest from the cores. A charge counts only where our own test finds its carriers bound to the defect, and not spread through the cell or along a core. A carrier that only a hybrid's own relaxation would trap is missed.", "search": "At the core the learned potential PET-OMat made 93 relaxations, from unlike hollows and other places and from random leaps. At each charge of the main search another learned potential relaxed 73 starts. In 160 more in all, the interstitial had changed places with a near atom. DFT relaxed 18 structures: the lowest of those, and at other charges its own lowest and some with a bond opened. The perfect crystal was searched likewise, with 13 in DFT.", "known_errors": "This kind of calculation missed its small check against measurements. In Si, r²SCAN binds neutral O 44% and neutral B 90% more strongly than measured, and neutral Au 53% more weakly, though measurements average over sites. A weaker check of sites, mostly against images of nitride alloys, passed with 9 of 10: in eight cases in GaN, AlN and diamond (four from one experiment) r²SCAN puts the solute on the observed side of the core, as its size alone would, and in GaN it picks the dislocation that gathers more Al, but not the one that gathers more Mg. Binding energies in other hosts, and the charge levels, are unchecked. In 15 repeats, a cell with 1.8 times the atoms changed r²SCAN's binding by 0.025 eV (3%) on average, and by up to 0.08 eV (20%) for a charged dopant in GaAs. In 5, a longer line changed it by 0.016 eV (1%) on average. In 29 random cases, two searches from different seeds, one twice as wide and neither with exchanges of atoms, gave main values within 0.05 eV in 25. For a vacancy and an interstitial in SiC they differed by 0.6 and 0.7 eV (19 and 66%). In 6 cases the energy at some charge differed by over 0.1 eV, so the other charges and the levels are less sure. On 67 bindings in 14 semiconductors, r²SCAN in VASP differed by 0.024 eV (2%) on average, and at most by 0.18 eV (43%), for Cu in InP. That leaves out five in which VASP ended in another spin state, and those in which it gave no value. In 58 tests of r²SCAN, PBEsol and RPBE on small cells, these settings gave forces within 0.5% of those at 600 eV with the default cores.", "doubts": ["A charged defect's binding here includes the electrostatic potential of a charged line, which depends on the distance to the other core, and in a real crystal on its screening.", "Some of these results are doubtful; see the notes after them."], "charge": {"at_the_core": 1, "in_the_perfect_crystal": 0}, "binding_energy_eV": {"r²SCAN": 0.21, "HSE06": 0.69, "dielectric-dependent r²SCAN hybrid": 0.5}, "by_charge": {"+2": {"r²SCAN at the core": "3 P + 3 Ga at 2.20–2.51 Å, 2.0 μB, but not stable while the clean core is neutral, so the core itself may hold these carriers", "r²SCAN in the perfect crystal": "leaves holes in a band"}, "+1": {"r²SCAN at the core": "2 P + 2 Ga at 2.25–2.59 Å, 1.0 μB", "r²SCAN in the perfect crystal": "3 P + 3 Ga at 2.24–2.48 Å, 1.0 μB", "binding_eV": {"r²SCAN": 0.92, "HSE06": 1.11}}, "0": {"r²SCAN at the core": "3 P + 3 Ga at 2.36–2.86 Å, 0.0 μB", "r²SCAN in the perfect crystal": "3 P + 3 Ga at 2.26–2.43 Å, 0.0 μB", "binding_eV": {"r²SCAN": 0.7, "HSE06": 0.66}}, "−1": {"r²SCAN at the core": "not calculated", "r²SCAN in the perfect crystal": "3 P + 1 Ga at 2.17–2.28 Å, 1.0 μB, and metastable, as freeing carriers to a band gains 0.97 eV"}, "−2": {"r²SCAN at the core": "leaves electrons in a band", "r²SCAN in the perfect crystal": "3 P + 1 Ga at 2.14–2.24 Å, 0.0 μB, and metastable, as freeing carriers to a band gains 0.79 eV"}}, "charge_levels": {"about": "Transitions between the charges that count, in eV above the perfect crystal's valence edge, so with no shallow, hydrogen-like ones. HSE06 has only the charges that r²SCAN makes stable in or near its gap, at the core or in the crystal. The core's are given only within the window in which the clean core stays neutral, as judged by the clean array's bands and by opening a bond to trap two carriers.", "r²SCAN": {"crystal's_gap": 1.85, "in_the_perfect_crystal": {"+1/0": 0.22}, "window": [0.34, 1.14], "at_the_core": {"+1/0": 0.43}, "binding_eV_with_the_Fermi_level_at_the_window's_ends": [0.8, 0.7]}, "HSE06": {"crystal's_gap": 2.23, "in_the_perfect_crystal": {"+1/0": 0.7}, "window": [0.5, 1.59], "at_the_core": {"+1/0": 1.14}, "binding_eV_with_the_Fermi_level_at_the_window's_ends": [1.11, 0.66]}}, "by_place": {"about": "r²SCAN's binding at each unlike place that it relaxed, with the charge 0 there and in the perfect crystal. ", "columns": ["x from the core's middle (Å)", "y", "the clean site's volume (% over the crystal's)", "nearest atoms", "binding (eV)"], "rows": [[1.1, 1.4, 13.8, "3 P + 3 Ga at 2.36–2.86 Å", 0.7], [0.9, 0.7, 9.1, "2 P + 2 Ga at 2.19–2.56 Å"], [1.0, 4.3, 12.2, "3 P + 3 Ga at 2.25–2.79 Å", 0.4], [2.3, -0.8, 2.7, "3 P + 3 Ga at 2.20–2.46 Å", 0.37]]}, "structures_in_r²SCAN": {"about": "Of the main states. Atoms are given in Å from the guest, with z along the line, and at the core y normal to {001}. The crystal's nearest neighbours are 2.36 Å apart. An interstitial's clean site is the six nearest atoms of the clean cell. A Löwdin charge depends on its basis, and suits only a comparison of the two places.", "clean_core": {"period_ang": 3.86, "in_7.71_ang_of_line": {"rings_of_3_4_5_or_7_atoms": {"5": 4, "7": 4}, "atoms_without_their_four_usual_neighbours": {"Ga bonded to 1 Ga and 3 P": 4}}, "shortest_and_longest_bonds_ang": {"Ga–P": [2.27, 2.62], "Ga–Ga": [2.42, 2.42]}, "least_and_greatest_bond_angle_deg": [99, 133]}, "at_the_core": {"ang_from_the_core's_middle": 0.9, "side": "away from the extra half-plane (stretched)", "clean_site's_Voronoi_volume_percent_over_the_crystal's": 9.1, "electron's_potential_energy_at_the_clean_site_over_the_far_atoms'_eV": 0.42, "nearest_atoms": "2 P + 2 Ga at 2.25–2.59 Å", "host_atoms_that_moved_over_0.3_bonds": 0, "Lowdin_charge_e": 0.69, "moment_added_to_the_cell_muB": 1.0, "guest's_Hirshfeld_moment_muB": 0.72, "charge_correction_eV": 0.06, "atoms": ["Ni 0.00 0.00 0.00", "P -0.90 1.85 -0.91", "Ga 2.05 0.58 -1.10", "P 2.15 -0.58 0.95", "Ga 0.62 -2.35 0.88", "Ga -1.91 -2.24 0.86", "Ga 1.66 0.76 2.87", "Ga -3.17 0.74 -1.01", "P -0.70 1.87 2.86", "Ga -0.76 3.36 0.96", "P -3.52 -0.58 0.92", "Ga 0.55 -2.29 -2.95", "P 2.21 -0.68 -3.04", "P 1.10 -3.56 -1.05", "Ga -1.88 -2.27 -2.95"]}, "in_the_perfect_crystal": {"nearest_atoms": "3 P + 3 Ga at 2.26–2.43 Å", "host_atoms_that_moved_over_0.3_bonds": 0, "Lowdin_charge_e": 0.52, "moment_added_to_the_cell_muB": 0.0, "relaxation_volume_from_the_cell's_pressure_ang3": 6.0, "atoms": ["Ni 0.00 0.00 0.00", "P -0.36 1.07 1.96", "P -0.36 1.07 -1.96", "P 0.77 -2.12 0.00", "Ga -0.40 -1.35 1.98", "Ga -1.55 1.87 0.00", "Ga -0.40 -1.35 -1.98", "P 2.96 1.05 0.00", "Ga 1.87 1.85 1.94", "Ga 1.87 1.85 -1.94", "Ga 2.99 -1.32 0.00", "P -2.62 -2.12 1.94", "P -2.62 -2.12 -1.94", "P -3.74 1.05 0.00", "Ga -3.71 -1.31 0.00"]}}, "notes_on_the_results": {"doubts": ["So whatever happens over about 5 Å from a core may owe more to the cell than to a lone dislocation."]}, "run_times": ["r²SCAN relaxation of the host alone in the dipole's cell, with a search for lower electronic states, in our DFT code (560 atoms): 37 s on one H200.", "a search of a defect's sites and shapes, with the learned potential PET-OMat, 2 runs (560 to 576 atoms): 198 to 225 s each on 16 vCPUs (AMD EPYC, Intel Xeon).", "r²SCAN relaxation of the defect in the dipole's cell, with a search for lower electronic states, in our DFT code, 18 runs (561 atoms): 63 to 189 s each on one H100.", "relaxations with a learned potential, and not DFT, 14 runs (561 to 577 atoms): 7 to 36 s each on one shared H100.", "HSE06 single point of the defect in the dipole's cell, with a search for lower electronic states, in our DFT code, 3 runs (561 atoms): 130 to 317 s each on one H100.", "HSE06 single point of the host alone in the dipole's cell, with a search for lower electronic states, in our DFT code (560 atoms): 84 s on one H200.", "r²SCAN relaxation of carriers that the clean core traps, in the dipole's cell, with a search for lower electronic states, in our DFT code (560 atoms): 41 s on one H200.", "HSE06 single point of carriers that the clean core traps, in the dipole's cell, with a search for lower electronic states, in our DFT code (560 atoms): 81 s on one H100.", "r²SCAN relaxation of carriers that the clean core traps, in the dipole's cell, with a search for lower electronic states, in our DFT code (560 atoms): 63 s on one H100.", "dielectric-dependent r²SCAN hybrid single point of the defect in the dipole's cell, with a search for lower electronic states, in our DFT code (561 atoms): 295 s on one H100.", "dielectric-dependent r²SCAN hybrid single point of the host alone in the dipole's cell, with a search for lower electronic states, in our DFT code (560 atoms): 104 s on one H200.", "r²SCAN relaxation of the host alone in the perfect supercell, with a search for lower electronic states, in our DFT code (576 atoms): 35 s on one H200.", "r²SCAN relaxation of the defect in the perfect supercell, with a search for lower electronic states, in our DFT code, 9 runs (577 atoms): 55 to 175 s each on one H200.", "r²SCAN relaxation of the defect in the perfect supercell, with a search for lower electronic states, in our DFT code, 4 runs (577 atoms): 59 to 118 s each on one H100.", "HSE06 single point of the defect in the perfect supercell, with a search for lower electronic states, in our DFT code, 2 runs (577 atoms): 114 to 336 s each on one H200.", "HSE06 single point of the host alone in the perfect supercell, with a search for lower electronic states, in our DFT code (576 atoms): 79 s on one H200.", "dielectric-dependent r²SCAN hybrid single point of the defect in the perfect supercell, with a search for lower electronic states, in our DFT code (577 atoms): 140 s on one H200.", "dielectric-dependent r²SCAN hybrid single point of the host alone in the perfect supercell, with a search for lower electronic states, in our DFT code (576 atoms): 112 s on one H200."]}